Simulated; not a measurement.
{"formula": "LiTl2U2S6", "space_group": "C2/m", "property": "plasma frequency and Fermi velocity", "method": {"name": "r²SCAN+rVV10", "program": "The DFT code and BoltzTraP2 26.3.1", "known_error": "In our tests on 28 metals, its plasma frequencies missed the measured ones by 13% in the median and were mostly too high, most of all in the magnets Fe and FeSn, at 1.7 and 2.6 times the measured."}, "notes": ["BoltzTraP2 interpolated the bands from 11898 irreducible k-points. The sums over the Fermi surface are at 300 K, without spin–orbit coupling. The plasma frequency is Drude's, unscreened. All electrons are taken to have one mean free path λ, which isn't calculated. Correlations that make electrons heavier are left out.", "In reality an actinide's 5f bands are much changed by spin–orbit coupling and by correlation, which are left out, so these figures are only a rough guide wherever those bands reach the Fermi level.", "These are the figures of the magnetic order that is given, and can change much with that order.", "The remaining notes are on the crystal's structure and ground state.", "A partly filled 5f shell has several states in r²SCAN, and a calculation can end in one that is up to 0.1 eV per atom above the lowest, with another gap and another ranking of the magnetic orders.", "The ground state's moments on uranium are the spins alone, without the orbital moments that spin–orbit coupling brings. The real moments on uranium, and their order, may be quite different, or they may vanish.", "r²SCAN puts the filled 5f levels of uranium too high and the empty ones too low, which can close a gap.", "The ground state's two gaps alone don't show whether spin–orbit coupling has inverted the bands.", "r²SCAN+rVV10 can give a metal moments that are too large, or that the real one lacks, and can choose the wrong order."], "caution": "Some of these results are doubtful; see the notes after them.", "structure": {"cell": {"a": 6.824, "b": 11.919, "c": 7.674, "beta": 105.81}, "sites": [["Li", "2a", 0, 0, 0], ["Tl", "4h", 0, 0.1575, 0.5], ["U", "4g", 0, 0.334, 0], ["S", "4i", 0.28, 0, 0.8128], ["S", "8j", 0.2358, 0.1783, 0.1984]], "relaxed_in": "r²SCAN+rVV10", "starting_structure": "a calculated one from the Alexandria database"}, "values": {"plasma_frequency_eV": 0.38, "rms_fermi_velocity_1e5_m_per_s": 1.4, "resistivity_times_mean_free_path_1e-16_ohm_m2": 525, "lowest_plasma_frequency_eV": 0.01, "highest_plasma_frequency_eV": 0.62, "resistivity_times_mean_free_path_along_best_axis_1e-16_ohm_m2": 211, "resistivity_times_mean_free_path_along_worst_axis_1e-16_ohm_m2": null}, "ground_state": {"method": "r²SCAN+rVV10", "program": "dft", "energy_above_hull_meV_per_atom": 18, "magnetic_order": "antiferromagnetic", "kind_of_order_is_decided_in_this_method": false}, "notes_on_the_results": {"notes": ["The plasma frequency is 0.62 eV along a, 0.22 along b and 0.01 normal to the ab plane, with a root mean square of 0.38. On their own k-mesh, these sums have 0.077 states per eV and atom at the Fermi level.", "The resistivity times λ is 211 × 10⁻¹⁶ Ω m² along a, 1000 along b and over 100000 normal to the ab plane, with a harmonic mean of 525. A product of over 999 isn't given as a value, since it is only rough, and the k-mesh's noise can make it far too low.", "A plasma frequency under 0.2 eV may be mostly the k-mesh's noise.", "In this method it has few carriers, whose number rests on a slight overlap of the bands, so these figures are only rough.", "The remaining notes are on the crystal's structure and ground state.", "The magnetic order is undecided, since the lowest states are too close to rank with confidence.", "The ground state's bands, in r²SCAN+rVV10, touch or overlap only slightly, and that functional can close a real gap."]}, "run_times": {"this_property": ["r²SCAN+rVV10 single point with band energies, 52 runs (22 atoms, 180 k-points, spin-polarised): from 94 s (bands at 320 k-points) to 7.8 min (bands at 496 k-points) on 16 vCPUs, summing to 3.4 h.", "BoltzTraP2, band interpolation and Boltzmann transport, 5 runs (22 atoms, 6 bands): from 2 s (44 irreducible k-points) to 17 s (2,086 irreducible k-points) on 4 vCPUs (Intel Xeon), summing to 27 s.", "BoltzTraP2, band interpolation and Boltzmann transport, 2 runs (22 atoms, 6 bands): 79 s (5,957 irreducible k-points) and 6.8 min (11,898 irreducible k-points) on 32 vCPUs (AMD EPYC).", "Together these used 59 vCPU-hours."]}}